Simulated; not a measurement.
{"step": "Hf(NH)Br3* + H* → Hf(NH)Br2* + HBr*", "face": "HfN(100)", "about": "Part of a network of reactions for the thermal atomic layer deposition of HfN on itself. The slab was cut from the crystal at rev-vdW-DF2's lattice (a = 4.529 Å), and is 6.9 Å thick, with its lowest 50% of atoms held and Hf and N outermost. In rev-vdW-DF2 it had the lowest surface energy of 6 endings with the film's own formula, of 6 low-index faces that aren't polar, each in its smallest cell. In rev-vdW-DF2's tests of this slab with Cl, CO and an adatom, a finer k-mesh than the energies' moved an energy of adsorption by up to 0.02 eV (1.1%), a wider cell (where the site was the same) by 0.01 eV (0.6%), and more held layers by 0.07 eV (3.0%), where the percentages are of those energies' mean size. Its low work function can bring the program's warning of density in the vacuum, but 7.5 Å more vacuum moved the energies of NH₃, NH₂ and Br by at most 0.001 eV (0.1% of their binding). Vibrations are taken on a rigid slab, so by the reduced mass the stretch of a bond to one of its N, other than H's, can be a quarter or more too low.", "method": "Plane-wave PAW DFT in our DFT code. rev-vdW-DF2 made the structures and vibrations, from starts that learned potentials proposed, and r²SCAN+rVV10, optB88-vdW and RPBE are single points on those structures. optB88-vdW is close kin to rev-vdW-DF2, so their agreement shows little, and RPBE has no dispersion, so it binds large fragments too weakly. A star marks what is adsorbed. Each fragment is alone in its cell on a clean face, where a film that grows is crowded and rough. Energies are electronic, with no zero-point energy unless they say so. The slab is Hf40N40, with its lowest 40 atoms held, in a cell of 1.03 nm² by 25 Å, with a dipole correction. Its k-mesh is 2×2 shifted for structures and 3×3 for energies, which are extrapolated from a Gaussian smearing of 0.2 eV. Each energy had a search for lower electronic states. rev-vdW-DF2's also tested for a magnet, and the other methods have spin only where it found one. Wavenumbers are with the slab held still, so by the reduced mass the stretch of a bond to one of its atoms is too low, by up to about half where that atom is much the lighter. Reactants and products are each at their lowest found, and apart, from runs that aren't among those timed here. Atoms count as bonded within 1.22 times the sum of their covalent radii plus 0.1 Å, and hollows of different stacking aren't told apart.", "search": "The learned potential PET-MAD began 18 scans and 40 guesses with the bonds half made, and refined the lowest, which it also tried at 24 other places. Another learned potential climbed from 32 copies of the lowest tops. DFT tried 2 of the lowest paths, and a lower one may exist. Moves between sites and conformers are taken to be faster than the step. One calculator jumped between all these structures, which is the likely cause of any warning on its trajectory's energy.", "known_errors": ["Against 15 barriers of small molecules on Ru, Rh, Ir and NiAl, derived from measurements (three are those of functionals that match molecular beams, one of them RPBE), the mean absolute error was 0.41 eV (46% of the mean size) in rev-vdW-DF2, 0.50 (55%) in r²SCAN+rVV10, 0.35 (39%) in optB88-vdW and 0.16 (18%) in RPBE. On average rev-vdW-DF2 put the 7 from the gas 0.56 eV (77%) too low, the 5 splittings on the surface 0.29 eV (31%) too low and the 3 recombinations 0.28 eV (22%) too high. In rev-vdW-DF2, 29 differences between them of over 0.2 eV (0.87 on average) were 58% off, and 86% had the right sign. So rev-vdW-DF2 missed our pass mark (0.2 eV and 25%, with differences under 50% off and 85% right in sign). RPBE met it. Trends between faces are barely tested. No measured case had a halogen, a precursor or a large ligand, or was on Mo or a silicide.", "In all 26 whole reactions that were checked against tabulated enthalpies (of metal halides, carbonyls and RuO₄), all four methods put the way from the gaseous precursor to the film too far uphill, by a mean 1.6 to 1.9 eV a molecule (47% to 57% of the mean size). Their spread doesn't show this error, and how it's shared among the steps is unknown.", "A random 162 steps were searched again on PET-MAD alone, about three times as hard and from another seed. In rev-vdW-DF2 its top was over 0.1 eV lower (about 14% of a typical barrier) in 24, and that much higher in 11. Only 10 of the lower ones were converged saddles that lead to the products, and those were at most 0.5 eV lower.", "As a test of the program alone, VASP made r²SCAN+rVV10 single points on the same structures for 1099 steps of smaller fragments without spin. Its barriers differed from our DFT code's by a mean 0.004 eV (0.6% of their mean size), and by at most 0.03."], "outcome": "On the lowest proposed path DFT couldn't converge this step's saddle, so the barrier is only an estimate, which may be too high or too low. The top is no stationary point: DFT relaxed it with its reacting coordinates held where PET-MAD's path was highest, and with springs on any other bond within the adsorbate that was about to part. ", "in_rev-vdW-DF2": {"apart": {"Hf(NH)Br3*": "Hf to 4 Hf and 1 N; Br to 1 Hf (×3); N to 1 Hf", "H*": "H to 1 Hf", "Hf(NH)Br2*": "Hf to 4 Hf and 1 N; Br to 1 Hf (×2); N to 1 Hf"}, "at_the_top": {"bonds_to_the_slab_Å": {"Hf1–N(s)": [2.12], "Hf1–Hf(s)": [3.05, 3.23, 3.27, 3.35], "Br2–Hf(s)": [2.8], "Br3–Hf(s)": [2.82], "Br4–Hf(s)": [2.88], "N5–Hf(s)": [2.1]}, "own_bonds_Å": {"Hf1–Br3": 2.64, "Hf1–Br4": 2.61, "Hf1–N5": 1.96, "N5–H6": 1.02, "Br2–H7": 1.5}, "bader_charge_e": -0.91, "bader_charges_e": {"Hf1": 1.82, "Br2": -0.32, "Br3": -0.67, "Br4": -0.67, "N5": -1.42, "H6": 0.36, "H7": -0.01}, "work_function_eV": {"clean": 2.87, "with_it": 3.44}, "d_band_centre_of_the_bonded_atoms_when_clean_eV": 1.44, "largest_move_of_a_slab_atom_Å": 0.2, "wavenumbers_cm-1": "389i 300i 36 48 52 57 59 82 93 103 131 147 188 203 213 347 441 548 643 1412 3370", "structure_Å": "Hf1 0.00 0.00 2.20; Br2 -0.13 -4.98 2.67; Br3 2.20 -1.35 2.77; Br4 -2.43 0.72 2.81; N5 0.84 1.77 2.13; H6 0.88 2.53 2.83; H7 -0.47 -3.68 2.00; Hf(s) -2.14 0.85 -0.06; Hf(s) -1.08 -2.25 -0.04; Hf(s) 2.04 -1.23 -0.04; Hf(s) 1.01 1.91 0.04; N(s) -0.03 -0.15 0.08; Hf(s) -0.04 -5.24 -0.12"}}, "notes": ["HBr* has no energy, as it relaxed to Br* + H*."], "doubts": ["Some of these results are doubtful; see the notes after them."], "notes_on_the_results": {"doubts": ["No minimum was found for HBr on this face, so the barrier leaves out the products. With HBr as a gas they lie 3.57 eV above the reactants in rev-vdW-DF2, and 0.68 eV above this top, so freeing it takes at least that much more."]}, "run_times": ["a search for a fragment's poses with the learned potential PET-MAD (86 atoms): 477 s on 16 vCPUs (AMD EPYC).", "a search for a step's saddles with the learned potential PET-MAD (87 atoms): 1,158 s on 16 vCPUs (AMD EPYC).", "rev-vdW-DF2 search for a saddle and its ends in our DFT code, with the learned potential PET-MAD choosing the steps, 2 runs (87 atoms): 2,571 to 5,301 s each on 16 vCPUs (Intel Xeon).", "rev-vdW-DF2 relaxation of a slab in our DFT code (80 atoms): 41 s on 16 vCPUs (AMD EPYC).", "rev-vdW-DF2 single point on a slab in our DFT code, with a search for lower electronic states, 3 runs (80 to 87 atoms): 50 to 866 s each on 16 vCPUs (AMD EPYC, Intel Xeon).", "r²SCAN+rVV10 single point on a slab in our DFT code, with a search for lower electronic states, 2 runs (80 to 87 atoms): 185 to 624 s each on 16 vCPUs (AMD EPYC, Intel Xeon).", "optB88-vdW single point on a slab in our DFT code, with a search for lower electronic states, 2 runs (80 to 87 atoms): 68 to 85 s each on 16 vCPUs (AMD EPYC).", "RPBE single point on a slab in our DFT code, with a search for lower electronic states, 2 runs (80 to 87 atoms): 60 to 172 s each on 16 vCPUs (AMD EPYC, Intel Xeon).", "searches for saddles and their ends with a learned potential, and not DFT (87 atoms): 50 s on one shared H100.", "rev-vdW-DF2 force constants of an adsorbate by finite differences in our DFT code, 2 runs (87 atoms): 503 to 1,107 s each on 16 vCPUs (Intel Xeon)."]}